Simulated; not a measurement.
{"formula": "PtGe2", "space_group": "Pnnm", "property": "vacancy", "of": {"defect": "Pt vacancy", "charge": 0}, "method": {"name": "r²SCAN supercell, relaxed in a fixed cell", "program": "dft", "known_error": "In 25 pure metals the vacancy's energy was 0.3 eV from the measured one on average and up to 1.1 eV off; no alloy or metallic compound was checked, and of magnetic compounds only two oxides, whose O vacancies were 0.3 and 0.9 eV too high."}, "notes": ["It is in a supercell of 48 atoms that repeats every 10.3 Å.", "In the compound the chemical potential of Pt is at most its element's, and wherever it is lower, the vacancy costs less by as much.", "The values leave out spin–orbit coupling."], "caution": "The crystal's structure or ground state is in some doubt; see the notes after the results.", "structure": {"cell": {"a": 5.763, "b": 6.227, "c": 2.962}, "sites": [["Pt", "2a", 0, 0, 0], ["Ge", "4g", 0.168, 0.3732, 0]], "relaxed_in": "r²SCAN", "starting_structure": "a measured one from the Crystallography Open Database"}, "values": {"formation_energy_with_its_atom_put_in_its_element_eV": 2.7, "the_same_with_no_atom_moved_eV": 3.11, "element_as": "fcc Pt (space group Fm-3m)", "change_of_net_moment_muB": 0.0}, "ground_state": {"method": "r²SCAN", "program": "dft", "energy_above_hull_meV_per_atom": 16, "magnetic_order": "none"}, "notes_on_the_results": {"notes": ["Relaxing moves the nearest atoms: 6 Ge by between 0.20 Å inwards and 0.17 Å outwards; 2 Pt by 0.04 Å inwards on average.", "A learned potential (PET-OMat) gave DFT its first guess, and found no other low minimum by pushing the atoms around this vacancy.", "The remaining notes are on the crystal's structure and ground state.", "Learned potentials relaxed some other structures of this formula and put them higher, and DFT didn't calculate them, so one may still be lower."]}, "run_times": {"this_property": ["The learned potential PET-OMat, relaxations of a supercell with a vacancy (47 atoms, 1 defect position): 26 s on 16 vCPUs (AMD EPYC).", "r²SCAN relaxation in a fixed cell, 2 runs (3×3×3 k-mesh): 34 s (48 atoms, 4 steps) and 41 s (47 atoms, 6 steps) on 16 vCPUs (AMD EPYC).", "r²SCAN single point, 4 runs (47 atoms): from 22 s (3×3×3 k-mesh) to 80 s (192 k-points) on 16 vCPUs (AMD EPYC), summing to 3.2 min.", "r²SCAN single point, 2 runs (6 atoms): 7 s (216 k-points) and 19 s (1,536 k-points) on 4 vCPUs (AMD EPYC).", "Together these used 79 vCPU-minutes.", "Its runs, timed or not, include those on the perfect crystal, but not any shared ones behind its element's energy."]}}